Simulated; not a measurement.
{"material": "amorphous SiO₂/largely crystalline HfO₂ with an oxide layer of 75% Ti and 25% Te", "family": "dipole layers between amorphous silica and largely crystalline hafnia", "design": {"dopant": "Ti", "codopant": "Te", "share": 25}, "added_cations_1e14_per_cm2": {"Te": 1.81, "Ti": 5.44}, "method": "Learned potentials made this structure. NEP89 quenched the two films, and PET-MAD relaxed them, and then, with every mass set to 25 u, melted the middle of the stack at 5000 K, held it at 3200 K for 4.5 ps, cooled it to 1400 K in 9 ps and then to 100 K, and relaxed it. r²SCAN at 500 eV (PAW, Γ point, dipole correction) then relaxed it for up to 12 steps, towards 0.12 eV/Å. Atoms tagged 0 stayed where the potentials put them, and those tagged 2 moved as one body. The undoped stacks' and crystalline oxides' values were calculated beforehand in the DFT code, with the same PAW files. A threshold shift is the vacuum step of a blank, which is the same stack with a layer of HfO₂, less this stack's.", "check_against_measurements": "This method missed its check: for six elements, differences between mean shifts were 0.32 V off, where 0.25 was allowed and predicting no change gives 0.44. That supports a large change's direction, and not its size. The other quantities are unchecked. No measured shift was compared for Te. Measured with Ti alone, in other stacks: about +0.25 V for 1 nm of its oxide (Maeng et al., Applied Physics Letters 96, 082905, 2010).", "limits": "There is no silicon channel, gate metal or fixed charge, and the layer was put at the interface by hand. The potentials have no explicit long-range electrostatics. PET-MAD's energies favour large dipoles more than r²SCAN's do, so it probably exaggerates differences between layers. The slab's free faces can set its gap. The melt's height is fixed by an assumed volume for each oxide, which the added thickness mostly repeats.", "note": "This is one small glass. Its step scatters from glass to glass by 0.6 to 1.2 V, depending on the layer, so only the mean of many is a prediction. A state's shares are as the DFT code divides it among the atoms, and another division would give other shares.", "zero_of_the_shifts": "The blank only adds HfO₂ to HfO₂, which should shift nothing, yet its vacuum step lies 0.26 ± 0.05 V from that of the stack with no layer, for an unknown cause. So the zero of these shifts is unsure by about that much, and those from the blank were mostly more negative than the measured ones.", "threshold_shift_of_all_cells_V": {"mean": -0.373, "standard_error": 0.063, "cells": 126, "mean_from_the_stack_with_no_layer": -0.104}, "r2SCAN": {"vacuum_step_hafnia_less_silica_eV": -0.656, "slab_gap_eV": 2.893, "highest_filled_state_shares": {"O": 0.95, "Si": 0.0, "Hf": 0.05, "Ti": 0.0, "Te": 0.0}, "lowest_empty_state_shares": {"O": 0.2, "Si": 0.01, "Hf": 0.04, "Ti": 0.76, "Te": 0.0}, "threshold_shift_V": -1.166, "largest_force_left_eV_per_angstrom": 0.097, "dopants": {"Te": {"effective_coordination_number": 3.43, "oxygen_bond_angstrom": 1.924, "share_of_its_oxygens_on_Si": 0.29, "share_of_its_oxygens_on_Hf": 0.29}, "Ti": {"effective_coordination_number": 4.46, "oxygen_bond_angstrom": 1.883, "share_of_its_oxygens_on_Si": 0.31, "share_of_its_oxygens_on_Hf": 0.54}}, "Si_O_Si_bridges": 42, "oxygens_on_one_Si": 12, "O_O_bonds": 0}, "structure_from_the_learned_potentials": {"cell_angstrom": [10.5, 10.5, 29.0], "elements": "O O Si O O O O O O Si Si Si Si O O Si O Si O O O Si Si O O Si O O Si O O O O Si O Si Si O O Si O O O O O O O O Si O O O Si O O O O Si Si Si Si O Si Si O O O O O Si O O Hf O O Hf O Hf Hf O O O Hf Hf O O Hf O Hf O Hf O O O Hf O Hf O O O O O Hf O O O O O O O O O O O O O O O O Hf O O Hf Hf O O O Hf O O Hf Hf O O O Hf O O Hf Hf O Hf Hf Hf Ti O Ti O Ti O Te Ti Ti O O O O Te O O O O O O O Ti O O", "tags": "110010010100100011101110111010101001111001101001011001010110000100111010212121212121211122222212111112212222111211112111111211222211222212212122111111111111111111111111", "positions_angstrom": [[1.498, 1.386, 14.373], [4.482, 8.462, 9.78], [0.344, 5.976, 6.093], [9.718, 9.804, 5.282], [4.336, 2.075, 9.975], [4.152, 6.838, 7.78], [7.251, 0.693, 5.166], [8.602, 4.506, 11.622], [0.529, 8.757, 7.4], [7.024, 10.218, 11.284], [0.458, 9.596, 8.772], [3.5, 6.407, 6.353], [4.663, 5.29, 11.83], [6.832, 5.11, 6.643], [0.654, 3.058, 7.825], [5.507, 4.121, 6.511], [6.956, 10.41, 9.67], [9.696, 8.735, 11.23], [8.13, 5.195, 9.148], [6.113, 8.684, 7.786], [2.744, 0.389, 11.346], [5.327, 3.335, 9.596], [8.312, 3.862, 10.15], [4.323, 5.068, 5.896], [0.559, 9.349, 11.92], [2.039, 9.441, 11.232], [7.156, 5.136, 17.731], [5.189, 3.599, 8.019], [0.381, 2.154, 9.116], [5.562, 2.706, 5.639], [0.206, 9.776, 15.23], [8.28, 10.356, 7.369], [7.137, 1.043, 12.228], [6.818, 10.139, 8.052], [4.544, 0.043, 5.249], [2.979, 1.884, 10.838], [2.915, 1.194, 15.221], [5.733, 9.382, 11.795], [9.687, 9.143, 9.652], [5.759, 1.071, 5.803], [3.595, 9.379, 7.4], [4.762, 4.646, 10.356], [6.876, 3.077, 10.029], [9.48, 6.137, 7.023], [3.051, 5.478, 12.217], [8.721, 3.647, 7.373], [3.735, 7.748, 5.391], [1.76, 9.157, 9.658], [0.486, 8.895, 5.766], [9.499, 2.71, 9.822], [9.627, 7.148, 11.488], [1.92, 6.02, 6.571], [4.563, 8.34, 8.204], [9.335, 1.149, 13.81], [1.916, 9.595, 5.321], [5.438, 4.346, 12.895], [0.292, 7.362, 5.197], [4.645, 8.267, 11.371], [7.694, 1.026, 13.786], [8.717, 0.44, 5.898], [3.476, 9.358, 5.772], [0.119, 4.393, 5.614], [10.071, 3.192, 6.608], [0.0, 0.886, 14.92], [9.642, 1.796, 5.896], [0.574, 0.648, 8.396], [3.28, 4.002, 14.557], [3.122, 8.455, 11.92], [4.268, 1.505, 14.391], [8.234, 5.179, 7.51], [8.331, 9.38, 11.769], [5.866, 0.78, 7.399], [6.592, 5.908, 22.308], [3.141, 3.31, 19.876], [4.843, 7.021, 22.017], [6.373, 7.007, 18.215], [6.59, 4.535, 23.78], [4.941, 4.357, 19.687], [1.344, 3.244, 23.408], [6.436, 8.412, 19.712], [3.094, 4.535, 23.778], [6.522, 0.36, 20.242], [8.343, 8.494, 23.403], [3.282, 1.826, 18.448], [1.345, 9.75, 21.821], [9.67, 5.017, 17.674], [8.272, 4.387, 19.485], [3.069, 8.329, 20.048], [3.092, 5.908, 22.305], [3.092, 9.785, 23.78], [10.093, 0.661, 22.304], [10.093, 4.538, 23.78], [3.093, 2.094, 23.834], [6.593, 7.344, 23.832], [1.307, 9.518, 19.709], [1.344, 4.499, 21.824], [10.289, 6.836, 18.528], [10.012, 5.573, 20.156], [2.596, 7.619, 15.918], [4.908, 0.362, 18.16], [2.923, 10.102, 15.758], [8.341, 4.499, 21.825], [8.343, 3.244, 23.407], [8.64, 4.772, 15.233], [10.093, 2.096, 23.832], [3.092, 7.344, 23.83], [4.843, 1.773, 22.017], [10.093, 7.347, 23.831], [10.408, 7.165, 16.359], [1.494, 8.017, 18.213], [6.745, 3.123, 19.964], [8.341, 9.749, 21.82], [8.38, 7.607, 18.402], [10.16, 0.358, 20.11], [8.242, 0.216, 18.298], [1.299, 2.408, 18.527], [8.342, 7.024, 22.016], [3.286, 5.767, 20.28], [6.608, 5.726, 20.114], [4.258, 8.592, 15.976], [3.014, 0.41, 20.03], [5.076, 8.366, 14.19], [9.995, 1.471, 18.241], [6.592, 0.658, 22.307], [9.766, 3.041, 19.661], [5.014, 2.884, 18.23], [10.092, 9.787, 23.773], [1.344, 8.494, 23.404], [4.842, 9.746, 21.823], [1.344, 1.776, 22.017], [8.343, 9.307, 19.729], [1.171, 4.038, 19.717], [4.844, 4.497, 21.822], [6.594, 2.094, 23.833], [6.593, 9.785, 23.779], [4.843, 8.492, 23.406], [4.467, 8.202, 18.005], [8.342, 1.775, 22.016], [3.092, 0.659, 22.308], [6.57, 1.562, 18.646], [1.342, 7.024, 22.015], [4.728, 9.525, 19.705], [10.092, 5.91, 22.308], [4.844, 3.243, 23.406], [5.187, 3.169, 14.305], [1.6, 2.386, 10.15], [7.402, 3.958, 16.351], [3.19, 2.808, 12.15], [1.257, 8.879, 16.407], [1.604, 5.571, 18.449], [2.135, 4.07, 13.122], [3.082, 6.8, 18.815], [8.99, 5.986, 12.726], [10.165, 8.324, 19.989], [4.617, 5.785, 18.23], [7.339, 10.071, 14.467], [5.215, 6.804, 11.746], [10.415, 5.299, 15.789], [10.116, 1.697, 16.246], [2.903, 2.056, 16.547], [6.372, 7.874, 16.293], [7.994, 2.706, 17.627], [0.91, 10.314, 17.816], [6.978, 2.295, 14.538], [5.711, 4.114, 15.737], [6.83, 8.307, 14.517], [10.46, 5.833, 13.814], [7.755, 7.008, 13.602]]}, "structure_after_r2SCAN": {"cell_angstrom": [10.5, 10.5, 29.0], "elements": "O O Si O O O O O O Si Si Si Si O O Si O Si O O O Si Si O O Si O O Si O O O O Si O Si Si O O Si O O O O O O O O Si O O O Si O O O O Si Si Si Si O Si Si O O O O O Si O O Hf O O Hf O Hf Hf O O O Hf Hf O O Hf O Hf O Hf O O O Hf O Hf O O O O O Hf O O O O O O O O O O O O O O O O Hf O O Hf Hf O O O Hf O O Hf Hf O O O Hf O O Hf Hf O Hf Hf Hf Ti O Ti O Ti O Te Ti Ti O O O O Te O O O O O O O Ti O O", "tags": "110010010100100011101110111010101001111001101001011001010110000100111010212121212121211122222212111112212222111211112111111211222211222212212122111111111111111111111111", "positions_angstrom": [[1.25, 1.324, 14.326], [4.454, 8.45, 9.777], [0.344, 5.976, 6.093], [9.718, 9.804, 5.282], [4.358, 2.037, 9.969], [4.152, 6.838, 7.78], [7.251, 0.693, 5.166], [8.519, 4.52, 11.616], [0.529, 8.757, 7.4], [6.968, 10.2, 11.273], [0.458, 9.596, 8.772], [3.5, 6.407, 6.353], [4.586, 5.245, 11.814], [6.832, 5.11, 6.643], [0.654, 3.058, 7.825], [5.507, 4.121, 6.511], [6.924, 10.403, 9.663], [9.668, 8.762, 11.232], [8.126, 5.194, 9.142], [6.113, 8.684, 7.786], [2.756, 0.354, 11.322], [5.341, 3.301, 9.585], [8.302, 3.862, 10.143], [4.323, 5.068, 5.896], [0.54, 9.366, 11.911], [2.019, 9.423, 11.225], [6.865, 5.09, 17.703], [5.189, 3.599, 8.019], [0.386, 2.155, 9.115], [5.562, 2.706, 5.639], [-0.071, 9.722, 15.177], [8.28, 10.356, 7.369], [6.954, 1.03, 12.209], [6.818, 10.139, 8.052], [4.544, 0.043, 5.249], [2.993, 1.846, 10.817], [2.644, 1.154, 15.207], [5.726, 9.299, 11.789], [9.684, 9.141, 9.647], [5.759, 1.071, 5.803], [3.595, 9.379, 7.4], [4.774, 4.6, 10.353], [6.892, 3.042, 9.991], [9.48, 6.137, 7.023], [2.954, 5.416, 12.098], [8.721, 3.647, 7.373], [3.735, 7.748, 5.391], [1.748, 9.139, 9.653], [0.486, 8.895, 5.766], [9.524, 2.74, 9.838], [9.571, 7.178, 11.511], [1.92, 6.02, 6.571], [4.563, 8.34, 8.204], [9.108, 1.138, 13.772], [1.916, 9.595, 5.321], [5.304, 4.327, 12.928], [0.292, 7.362, 5.197], [4.603, 8.223, 11.366], [7.475, 1.002, 13.773], [8.717, 0.44, 5.898], [3.476, 9.358, 5.772], [0.119, 4.393, 5.614], [10.071, 3.192, 6.608], [-0.242, 0.839, 14.882], [9.642, 1.796, 5.896], [0.574, 0.648, 8.396], [3.036, 3.988, 14.487], [3.08, 8.417, 11.91], [4.024, 1.458, 14.424], [8.234, 5.179, 7.51], [8.323, 9.452, 11.761], [5.866, 0.78, 7.399], [6.236, 5.852, 22.249], [2.774, 3.264, 19.827], [4.487, 6.965, 21.958], [6.055, 6.952, 18.19], [6.234, 4.479, 23.721], [4.58, 4.304, 19.635], [0.988, 3.188, 23.349], [6.113, 8.362, 19.675], [2.738, 4.479, 23.72], [6.152, 0.317, 20.179], [7.987, 8.438, 23.345], [2.923, 1.774, 18.417], [0.989, 9.694, 21.763], [9.383, 4.908, 17.63], [7.928, 4.325, 19.474], [2.74, 8.27, 19.983], [2.736, 5.852, 22.247], [2.736, 9.729, 23.721], [9.737, 0.605, 22.245], [9.737, 4.482, 23.722], [2.737, 2.038, 23.776], [6.237, 7.288, 23.774], [0.976, 9.447, 19.656], [0.988, 4.443, 21.766], [9.953, 6.773, 18.463], [9.662, 5.517, 20.099], [2.334, 7.581, 15.88], [4.563, 0.301, 18.089], [2.648, 10.062, 15.746], [7.985, 4.443, 21.766], [7.987, 3.188, 23.349], [8.393, 4.717, 15.198], [9.737, 2.04, 23.773], [2.736, 7.288, 23.772], [4.487, 1.717, 21.959], [9.737, 7.291, 23.773], [10.112, 7.058, 16.3], [1.169, 7.945, 18.155], [6.4, 3.068, 19.902], [7.985, 9.693, 21.761], [8.057, 7.555, 18.349], [9.811, 0.278, 20.037], [7.894, 0.15, 18.249], [0.941, 2.343, 18.498], [7.986, 6.968, 21.958], [2.953, 5.719, 20.217], [6.256, 5.677, 20.061], [3.991, 8.55, 15.928], [2.672, 0.347, 19.979], [4.853, 8.343, 14.15], [9.642, 1.418, 18.193], [6.236, 0.602, 22.249], [9.399, 2.966, 19.626], [4.654, 2.826, 18.208], [9.736, 9.731, 23.715], [0.988, 8.438, 23.345], [4.486, 9.69, 21.764], [0.988, 1.72, 21.958], [8.025, 9.244, 19.678], [0.806, 3.983, 19.661], [4.488, 4.441, 21.764], [6.238, 2.038, 23.775], [6.237, 9.729, 23.72], [4.487, 8.436, 23.348], [4.171, 8.145, 17.958], [7.986, 1.719, 21.958], [2.736, 0.602, 22.25], [6.216, 1.505, 18.585], [0.986, 6.968, 21.957], [4.4, 9.471, 19.646], [9.736, 5.854, 22.25], [4.488, 3.187, 23.347], [4.965, 3.111, 14.297], [1.627, 2.37, 10.122], [7.152, 3.918, 16.33], [3.147, 2.759, 12.149], [0.976, 8.834, 16.365], [1.277, 5.506, 18.394], [2.004, 4.036, 12.988], [2.755, 6.745, 18.745], [8.848, 6.018, 12.707], [9.844, 8.247, 19.933], [4.292, 5.722, 18.168], [7.122, 10.053, 14.464], [5.148, 6.754, 11.737], [10.167, 5.192, 15.774], [9.853, 1.646, 16.206], [2.562, 2.032, 16.515], [6.108, 7.832, 16.262], [7.672, 2.628, 17.566], [0.597, 10.24, 17.756], [6.739, 2.255, 14.518], [5.434, 4.028, 15.748], [6.606, 8.284, 14.512], [10.274, 5.741, 13.803], [7.594, 7.027, 13.587]]}, "run_times": ["melt and quench of 2 cells with the learned potential PET-MAD, 64 runs (168 atoms): 2,744 to 5,994 s each on 4 vCPUs (AMD EPYC, Intel Xeon).", "r²SCAN relaxation, 128 runs (168 atoms): 97 to 1,153 s each on 16 vCPUs (AMD EPYC, Intel Xeon).", "HSE06 single point, 4 runs (168 atoms): 422 to 689 s each on 16 vCPUs (AMD EPYC, Intel Xeon)."]}